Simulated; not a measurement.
{"formula": "LaY3S6", "space_group": "P2_1/m", "property": "elastic stiffness", "method": {"name": "r²SCAN, from the stresses under strains of about 1% with the atoms relaxed, at 0 K", "program": "dft", "known_error": "In our tests of r²SCAN on semiconductors and insulators without moments, the bulk modulus was typically 6% from the measured one (167 crystals), and the shear modulus 4%, mostly too high (57)."}, "notes": ["The constants are the independent ones, in Voigt's notation, with x along a and y in the plane of a and b.", "The first three moduli are a polycrystal's, as Hill's means of Reuss's and Voigt's bounds, and they give the sound speeds and the Debye temperature. The hydrostatic bulk modulus is a single crystal's, in the limit of zero pressure. The minimum conductivity is Cahill's estimate of what vibrations alone would carry in the same solid fully disordered, at high temperature, and isn't the crystal's.", "An elastically stable crystal can still have unstable vibrations.", "The remaining notes are on the crystal's structure and ground state.", "The gap in r²SCAN is typically 20 to 30% too narrow, by our tests."], "values": {"bulk_modulus_GPa": 74.8, "shear_modulus_GPa": 35.3, "young_modulus_GPa": 91.5, "poisson_ratio": 0.3, "elastically_stable": true, "elastic_constants_GPa": {"C11": 124, "C12": 38.2, "C13": 54.0, "C22": 131, "C23": 51.6, "C33": 134, "C44": 37.8, "C55": 34.9, "C66": 25.9, "C15": 0.0, "C25": -1.0, "C35": -9.9, "C46": -0.9}, "density_g_per_cm3": 4.12, "hydrostatic_bulk_modulus_GPa": 74.4, "bulk_modulus_bounds_GPa": [74.4, 75.2], "shear_modulus_bounds_GPa": [34.5, 36.1], "universal_anisotropy_index": 0.23, "bulk_over_shear_modulus": 2.12, "young_moduli_along_x_y_z_GPa": [99.3, 108, 97.8], "linear_compressibilities_along_x_y_z_per_TPa": [4.98, 4.74, 3.71], "longitudinal_sound_speed_km_per_s": 5.44, "transverse_sound_speed_km_per_s": 2.93, "mean_sound_speed_km_per_s": 3.27, "debye_temperature_K": 337, "minimum_lattice_thermal_conductivity_W_per_m_K": 0.75}, "structure": {"cell": {"a": 11.122, "b": 4.021, "c": 11.392, "beta": 108.75}, "sites": [["La", "2e", 0.0506, 0.25, 0.1949], ["Y", "2e", 0.1614, 0.25, 0.5876], ["Y", "2e", 0.4439, 0.25, 0.333], ["Y", "2e", 0.6794, 0.25, 0.0016], ["S", "2e", 0.1196, 0.25, 0.9628], ["S", "2e", 0.3938, 0.25, 0.5571], ["S", "2e", 0.4776, 0.25, 0.1109], ["S", "2e", 0.7315, 0.25, 0.7709], ["S", "2e", 0.8031, 0.25, 0.2514], ["S", "2e", 0.9179, 0.25, 0.5925]], "relaxed_in": "r²SCAN", "starting_structure": "a calculated one from the Materials Project"}, "ground_state": {"method": "r²SCAN", "program": "dft", "energy_above_hull_meV_per_atom": 0, "magnetic_order": "none"}, "run_times": {"this_property": ["r²SCAN relaxation in a fixed cell for the elastic constants, 9 runs (20 atoms, 48 k-points): from 10 s (3 steps) to 24 s (5 steps) on 16 vCPUs (AMD EPYC), summing to 2.7 min."]}}